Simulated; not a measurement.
{"formula": "Ba4PdP2", "space_group": "I-42d", "property": "electric field gradients and quadrupole couplings", "method": {"name": "r²SCAN+rVV10", "program": "dft", "known_error": "In our tests on 74 crystals, 83 quadrupole couplings of various elements lay typically 10% from the measured ones, and within 25% four times in five, though small ones can be far off."}, "notes": ["The gradients are for atoms at rest. Vzz is the tensor's principal value of largest size. A coupling is the size of eQVzz/h, for the isotope's tabulated quadrupole moment Q (Stone, IAEA, INDC(NDS)-0833, 2021)."], "caution": "The crystal's structure or ground state is in some doubt; see the notes after the results.", "values": {"sites": {"Ba": {"Vzz_1e21_V_per_m2": -7.6, "asymmetry": 0.35, "Vzz_axis": "at 63° to its shortest bond (to P)", "isotope": "137Ba", "quadrupole_coupling_size_MHz": 43.4, "highest_NQR_line_MHz": 22.1}, "Pd": {"Vzz_1e21_V_per_m2": null}, "P": {"Vzz_1e21_V_per_m2": -1.74, "asymmetry": 0.51}}}, "structure": {"cell": {"a": 9.713, "c": 9.706}, "sites": [["Ba", "16e", 0.0712, 0.1804, 0.3112], ["Pd", "4a", 0, 0, 0], ["P", "8d", 0.3744, 0.25, 0.125]], "relaxed_in": "r²SCAN+rVV10", "starting_structure": "a calculated one from the Alexandria database"}, "ground_state": {"method": "r²SCAN+rVV10", "program": "dft", "energy_above_hull_meV_per_atom": 0, "magnetic_order": "none"}, "notes_on_the_results": {"notes": ["In 10²¹ V/m², Vzz comes out as −1.53 (asymmetry 0.00) at Pd. That isn't given as a value, since it's what is left of large parts that cancel, on which our codes have disagreed.", "The remaining notes are on the crystal's structure and ground state.", "At its size, the gap in r²SCAN+rVV10 is typically 20 to 40% too narrow, by our tests, and can be under half the real one."]}, "run_times": {"this_property": ["r²SCAN+rVV10 single point with electric field gradients (14 atoms, 5×5×5 k-mesh): 33 s on 4 vCPUs (AMD EPYC)."]}}